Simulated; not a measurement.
{"formula": "Sr2Si", "space_group": "Fm-3m", "property": "surface energy and band edges", "of": {"face": "(1 1 0)", "termination": "half a plane of Sr2Si, with Sr2Si at 2.70 Å beneath it as cut"}, "method": {"name": "r²SCAN on a slab, with HSE06 for the band edges that are marked so", "program": "dft", "known_error": "In our tests on ten faces, ionisation energies were on average 0.4 eV off in HSE06 and 0.8 in r²SCAN, and up to 1.1 and 1.7 too low (MgO), and seven faces' affinities 0.3 and 0.4 eV off on average, and up to 0.9 and 1.2; the surface energy is untested."}, "notes": ["The band edges are the crystal's own, and leave out the face's states in the gap.", "The cut leaves half of one plane on each side, and a face that ends in a whole plane can have very different values.", "The cut breaks 9.7 Sr–Si (3.30 Å) bonds per nm², besides 12.1 Sr–Sr (3.81 Å) contacts, for the two new faces together.", "The slab is bare and stoichiometric. A learned potential (PET-OMat) chose its cut and starting positions, from which r²SCAN relaxed it, with its middle held. A reconstruction may have been missed."], "structure": {"cell": {"a": 7.629}, "sites": [["Sr", "8c", 0.25, 0.25, 0.25], ["Si", "4a", 0, 0, 0]], "relaxed_in": "r²SCAN", "starting_structure": "a calculated one from the Alexandria database", "slab": {"atoms": 48, "thickness_A": 21.6, "surface_cell": {"a": 5.39, "b": 15.26, "gamma": 90.0}}}, "values": {"surface_energy_J_per_m2": 0.59, "ionisation_energy_eV": 3.0, "electron_affinity_eV": 2.46, "ionisation_energy_hse06_eV": 3.19, "electron_affinity_hse06_eV": 2.42, "gap_at_face_eV": 0.3, "filled_surface_states_above_valence_top_eV": 0.24, "tensile_surface_stress_averaged_over_directions_N_per_m": 0.6, "outer_atoms_move_out_from_slab_middle_A": {"Sr": -0.09, "Si": -0.22}}, "ground_state": {"method": "r²SCAN", "program": "dft", "energy_above_hull_meV_per_atom": 6, "magnetic_order": "none"}, "notes_on_the_results": {"notes": ["Another cut of this face gives 0.65 J/m².", "The remaining notes are on the crystal's structure and ground state.", "The crystal lies 6 meV per atom above another structure of this formula, a measured one (COD 1520913) in space group Pnma.", "At its size, the gap in r²SCAN is typically 20 to 40% too narrow, by our tests, and can be under half the real one."]}, "run_times": {"this_property": ["The learned potential PET-OMat, first guess at the structure, which DFT may not use (3 atoms): 6 s on 4 vCPUs (Intel Xeon).", "The learned potential PET-OMat, screening and relaxations of candidate slabs, 3 runs (at most 128 atoms): from 24 s (1 face) to 2.0 min (8 faces) on 16 vCPUs (AMD EPYC), summing to 3.0 min.", "r²SCAN relaxation in a fixed cell (12 atoms, 25 k-points, cell with vacuum, 4 steps): 13 s on 4 vCPUs (Intel Xeon).", "r²SCAN relaxation in a fixed cell, 7 runs (cell with vacuum): from 9 s (18 atoms, 25 k-points, 2 steps) to 26 s (36 atoms, 10 k-points, 5 steps) on 16 vCPUs (AMD EPYC), summing to 2.0 min.", "r²SCAN single point, 10 runs: from 7 s (12 atoms, 9 k-points, cell with vacuum) to 45 s (18 atoms, 24 k-points, cell with vacuum) on 4 vCPUs (Intel Xeon), summing to 3.4 min.", "r²SCAN single point, 6 runs (cell with vacuum): from 10 s (24 atoms, 24 k-points) to 30 s (36 atoms, 18 k-points) on 16 vCPUs, summing to 1.8 min.", "r²SCAN single point with band energies, 4 runs (cell with vacuum): from 9 s (18 atoms, 36 k-points, bands at 12 k-points) to 52 s (48 atoms, 12 k-points, bands at 18 k-points) on 16 vCPUs (AMD EPYC), summing to 2.2 min.", "r²SCAN single point with band energies, 2 runs (3 atoms, bands at 1 k-point): 4 s (5×5×5 k-mesh) and 4 s (6×6×6 k-mesh) on 4 vCPUs (Intel Xeon).", "HSE06 single point with band energies (3 atoms, 5×5×5 k-mesh, bands at 1 k-point): 9 s on 16 vCPUs (Intel Xeon).", "HSE06 single point, 4 runs (cell with vacuum): from 13 s (12 atoms, 9 k-points) to 68 s (36 atoms, 6 k-points) on 16 vCPUs, summing to 2.6 min.", "Together these used 3.3 vCPU-hours.", "These runs were for 4 cuts of its faces together."]}}